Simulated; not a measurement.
{"formula": "ScZr2Cu3", "space_group": "P4/mmm", "property": "Bader charges", "method": {"name": "r²SCAN, with Bader's analysis of the density", "program": "our DFT code", "known_error": "In our tests on over 100 crystals, our DFT code's and VASP's mean charges of an element differed by 0.01 e in the median, and by about 0.3 e at most, in perchlorates, where our DFT code's match a calculation with all the electrons."}, "notes": ["Sites are numbered by element in the order of the structure's list, and are given only where an element's atoms differ by 0.05 e or more.", "A Bader charge is not an oxidation state: in a salt it's usually smaller, and in an alloy it also counts how the atoms share the space.", "Our own script averages the atoms' charges, and gives any maximum of the density on a bond between two like atoms of a non-metal or metalloid to those atoms.", "Electrons between the atoms, as in an electride, count as an atom's unless the density has a maximum there.", "The remaining notes are on the crystal's structure and ground state.", "r²SCAN can give a metal moments that are too large, or that the real one lacks, and can choose the wrong order."], "caution": "The crystal's structure or ground state is in some doubt; see the notes after the results.", "values": {"mean_charges_e": {"Sc": 1.49, "Zr": 1.25, "Cu": -1.33}, "charges_of_unlike_sites_e": {"Cu1": -1.24, "Cu2": -1.37}, "mean_basin_volumes_Å3": {"Sc": 11.6, "Zr": 15.9, "Cu": 20.0}}, "structure": {"cell": {"a": 3.254, "c": 9.753}, "sites": [["Sc", "1a", 0, 0, 0], ["Zr", "2g", 0, 0, 0.333], ["Cu", "1d", 0.5, 0.5, 0.5], ["Cu", "2h", 0.5, 0.5, 0.1648]], "relaxed_in": "r²SCAN", "starting_structure": "a calculated one from the Alexandria database"}, "ground_state": {"method": "r²SCAN", "program": "our DFT code", "energy_above_hull_meV_per_atom": 37, "magnetic_order": "antiferromagnetic", "kind_of_order_is_decided_in_this_method": false}, "notes_on_the_results": {"notes": ["The remaining notes are on the crystal's structure and ground state.", "The magnetic order is undecided, since the lowest states are too close to rank with confidence."]}, "run_times": {"this_property": ["Our DFT code, r²SCAN single point with Bader charges (12 atoms, 484 k-points, spin-polarised): 25 s on 16 vCPUs (AMD EPYC)."]}}